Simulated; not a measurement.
{"formula": "Bi2S3", "space_group": "R-3m", "property": "Seebeck coefficient against doping and temperature", "of": {"carriers": "holes"}, "method": {"name": "Boltzmann equation at a constant relaxation time, on HSE06's bands with spin–orbit coupling, as our own script fitted them to its levels and r²SCAN's", "program": "The DFT code and BoltzTraP2 26.3.1", "known_error": "In our tests on 16 doped crystals with gaps under 1 eV in r²SCAN, it missed 66 measured coefficients by 20 μV/K in the median, and nine in ten by under 70. Our checks add no k-points between the lines that a note describes, so a value can occasionally be off by several times what they show, above all where many bands cross near an edge, as in a supercell."}, "notes": ["Each mass is that of one parabolic band with as many holes and the same conductivity or Seebeck coefficient. Those are of the holes alone, and count the undoped crystal's own among them.", "The values without an axis are for grains of all orientations side by side.", "While one sign of carrier conducts, the coefficient depends on how the relaxation time changes with energy, and not on its length. The second set of values has scattering in proportion to the density of states, which in doped crystals missed measurements by more, nearly always falling short, and sometimes had the wrong sign.", "Doping only moves the Fermi level in the static crystal's bands, which is crude at 10²¹ per cm³. Phonon drag and polarons are left out, and whether the crystal can be so doped or so heated isn't calculated.", "The remaining notes are on the crystal's structure and ground state.", "The ground state's two gaps alone don't show whether spin–orbit coupling has inverted the bands.", "Without spin–orbit coupling, the gap in r²SCAN+rVV10 of a compound of Pb, Bi or Po can be far wider than the real one, as it is in PbTe and Bi₂Te₃.", "With spin–orbit coupling a gap in r²SCAN+rVV10 is usually too narrow, unless the bands are inverted, so it needn't be nearer the real one than the gap without."], "caution": "Some of these results are doubtful; see the notes after them.", "structure": {"cell": {"a": 4.017, "c": 28.092}, "sites": [["Bi", "6c", 0, 0, 0.3997], ["S", "3a", 0, 0, 0], ["S", "6c", 0, 0, 0.216]], "relaxed_in": "r²SCAN+rVV10", "starting_structure": "a guess, made by putting other elements into another crystal's structure, and relaxing or resizing it with learned potentials"}, "values": {"net_doping_per_cm3": [1e+18, 1e+19, 1e+20, 1e+21], "seebeck_coefficient_microvolt_per_K": {"300 K": [454, 270, 169, 71], "600 K": [633, 459, 282, 130], "900 K": [20, 486, 348, 173]}, "seebeck_coefficient_with_scattering_by_density_of_states_microvolt_per_K": {"300 K": [356, 167, 33, 31], "600 K": [395, 292, 123, 47], "900 K": [-345, 110, 197, 76]}, "seebeck_coefficient_by_axis_microvolt_per_K": {"a": {"300 K": [453, 270, 163, 69], "600 K": [621, 452, 275, 125], "900 K": [-65, 464, 341, 168]}, "c": {"300 K": [455, 274, 187, 75], "600 K": [669, 478, 300, 142], "900 K": [510, 549, 365, 186]}}, "conductivity_over_relaxation_time_1e18_per_ohm_m_s": {"300 K": [0.047, 0.46, 4.3, 39], "600 K": [0.042, 0.41, 4.0, 34], "900 K": [0.15, 0.37, 3.4, 30]}, "conductivity_over_relaxation_time_by_axis_1e18_per_ohm_m_s": {"a": {"300 K": [0.055, 0.54, 4.9, 42], "600 K": [0.047, 0.45, 4.4, 37], "900 K": [0.2, 0.4, 3.7, 32]}, "c": {"300 K": [0.033, 0.32, 3.0, 33], "600 K": [0.032, 0.31, 3.1, 30], "900 K": [0.068, 0.3, 2.9, 27]}}, "undoped_seebeck_coefficient_microvolt_per_K": {"300 K": -492, "600 K": -227, "900 K": -142}, "undoped_seebeck_coefficient_with_scattering_by_density_of_states_microvolt_per_K": {"300 K": -873, "600 K": -501, "900 K": -354}, "undoped_seebeck_coefficient_by_axis_microvolt_per_K": {"a": {"300 K": -582, "600 K": -300, "900 K": -209}, "c": {"300 K": 175, "600 K": 339, "900 K": 402}}, "undoped_conductivity_over_relaxation_time_1e18_per_ohm_m_s": {"300 K": 7.8e-06, "600 K": 0.011, "900 K": 0.17}, "undoped_conductivity_over_relaxation_time_by_axis_1e18_per_ohm_m_s": {"a": {"300 K": 1e-05, "600 K": 0.014, "900 K": 0.23}, "c": {"300 K": 2.8e-06, "600 K": 0.0037, "900 K": 0.056}}, "undoped_carriers_of_each_sign_per_cm3": {"300 K": 46000000000000.0, "600 K": 7.3e+16, "900 K": 1.4e+18}, "fermi_level_below_the_valence_band_top_eV": {"300 K": [-0.06, 0.0, 0.1, 0.23], "600 K": [-0.21, -0.09, 0.04, 0.21], "900 K": [-0.36, -0.23, -0.04, 0.17]}, "conductivity_mass_in_electron_masses": {"300 K": [0.59, 0.61, 0.66, 0.72], "600 K": [0.69, 0.69, 0.71, 0.82], "900 K": [0.81, 0.81, 0.83, 0.93]}, "seebeck_mass_in_electron_masses": {"300 K": [0.73, 0.8, 1.6, 2.4], "600 K": [1.7, 1.8, 2.0, 2.5], "900 K": [2.2, 2.2, 2.3, 2.5]}, "highest_power_factor_over_relaxation_time_1e10_W_per_m_K2_s": {"300 K": 25, "600 K": 59, "900 K": 91}, "doping_at_that_power_factor_per_cm3": {"300 K": 5e+20, "600 K": 8e+20, "900 K": 1e+21}, "seebeck_coefficient_at_that_power_factor_microvolt_per_K": {"300 K": 110, "600 K": 142, "900 K": 173}, "gap_of_these_bands_eV": 0.61}, "ground_state": {"method": "r²SCAN+rVV10", "program": "dft", "energy_above_hull_meV_per_atom": 33, "magnetic_order": "none"}, "notes_on_the_results": {"notes": ["The bands are r²SCAN's, corrected by a fit to HSE06's own levels at 58 k-points. Near the edges the fit misses a point that is left out of it by about 2 meV, on average.", "The bands have a gap of 0.61 eV, against a gap of 0.38 eV in r²SCAN with spin–orbit coupling.", "Within 0.3 eV of their top, the valence bands have maxima at Γ (one valley) and at a point near k = (0.27, 0, 0.96) (6 valleys, 0.13 eV lower). Here k is in the reciprocal axes of the conventional cell. Valleys with a barrier of under 15 meV between them count as one. Where two bands cross, the interpolation can make the crossing look like a valley.", "The sums count the calculated bands' states within 1.2 eV of the band edges, with BoltzTraP2's limit on the Fermi function's argument (fd._FD_XMAX) set to 60. For the second set, our script finds the mean squared velocity at each energy in bins of 0.005 meV, on up to eight randomly shifted k-meshes.", "BoltzTraP2 interpolated the bands from 1,166 k-points that symmetry leaves distinct, and misses further points near the edges by about 1 meV. The crystal's lattice planes lie up to 9.4 Å apart, so each k-point near a band edge was put on a line of 16 across the zone, at right angles to those planes. As a check, the sums were repeated with lines of half as many, and with a Fourier series that is smoother from one line to the next, each time with other random shifts. That changes the given tables of Seebeck coefficients and conductivities by 1% or less, with a coefficient's size taken as at least 86 μV/K and at most 500.", "The undoped crystal's own electrons and holes change the coefficient by 10 μV/K or more up to 10¹⁸ per cm³ at 600 K and up to 10¹⁹ at 900 K, and the second set's often at heavier doping and lower temperature too. Those values hang on the gap, and on giving electrons and holes the same relaxation time.", "The undoped values hang on the gap, and the coefficient above all on the assumption that electrons and holes have the same relaxation time. At 300 and 600 K they hold only for a perfect crystal, since a real one's defects can outnumber so few carriers.", "The highest power factor is sought among the dopings of 10¹⁷ to 10²¹ per cm³ that give the coefficient the carriers' own sign, and leave the Fermi level within 0.5 eV of the gap. At 900 K it is still rising at one of those limits.", "The remaining notes are on the crystal's structure and ground state.", "The crystal lies 33 meV per atom above another structure of this formula, a measured one (COD 9003474) in space group Pnma."]}, "run_times": {"this_property": ["r²SCAN single point, 2 runs (5 atoms): 3 s (100 k-points) and 5 s (392 k-points) on 4 vCPUs (AMD EPYC).", "r²SCAN single point with band energies, 2 runs (5 atoms, 100 k-points): 4 s (bands at 4 k-points) and 6 s (bands at 50 k-points) on 4 vCPUs (AMD EPYC).", "r²SCAN+SOC single point with band energies, 2 runs (5 atoms, 100 k-points): 7 s (bands at 48 k-points) and 13 s (bands at 131 k-points) on 16 vCPUs (AMD EPYC).", "r²SCAN+SOC single point with band energies, 2 runs (5 atoms, 100 k-points): 11 s (bands at 10 k-points) and 14 s (bands at 34 k-points) on 4 vCPUs (AMD EPYC).", "Gaussian-process model of a hybrid's correction to the bands, 3 runs: 1 s each on 4 vCPUs (AMD EPYC), summing to 3 s.", "HSE06+SOC single point with band energies, 2 runs (5 atoms, 50 k-points, light settings): 55 s (bands at 20 k-points) and 80 s (bands at 28 k-points) on 16 vCPUs (AMD EPYC).", "r²SCAN+SOC single point with band energies, 4 runs (5 atoms, 100 k-points): from 13 s (bands at 246 k-points) to 26 s (bands at 247 k-points) on 16 vCPUs (Intel Xeon), summing to 84 s.", "BoltzTraP2, band interpolation and Boltzmann transport, 3 runs (5 atoms, 3 bands): from 14 s (590 irreducible k-points) to 22 s (1,166 irreducible k-points) on 4 vCPUs (AMD EPYC), summing to 53 s.", "BoltzTraP2, band interpolation and search for valleys (5 atoms, 3 bands, 185 irreducible k-points): 6 s on 4 vCPUs (AMD EPYC).", "Together these used 71 vCPU-minutes."]}}